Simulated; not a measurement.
{"material": "amorphous Zn₅₄In₃₁Al₁₅ oxide", "nominal_atomic_percent": {"Al": 6.73, "In": 13.9, "O": 55.16, "Zn": 24.22}, "how_its_cells_were_made": "The learned potential PET-MAD-S 1.6 cooled 6 melts of about 99 atoms (starting temperature 2800 to 3600 K) at 62 to 240 K/ps, with its pressure corrected to DFT's, to 45% of their starting temperature, and then to 300 K in a few ps. VASP, in r²SCAN+rVV10 without spin, then relaxed each glass's atoms and volume at 0 K. Springs kept the hot anions from pairing. So fast a quench leaves more disorder than a real glass has, and the composition may really crystallise or unmix.", "cell": "Number 2 of 6. One cell's values scatter about the glass's.", "atoms_in_the_cell": {"Al": 7, "In": 13, "O": 54, "Zn": 24}, "structure": {"method": "A learned potential's quench, last relaxed in r²SCAN+rVV10 by our DFT code.", "cubic_cell_side_angstrom": 10.692, "positions_angstrom": {"Al": [[3.72, 4.36, 9.89], [9.77, 4.61, 6.8], [1.46, 2.37, 6.48], [5.15, 6.48, 8.24], [3.38, 8.92, 7.08], [4.64, 4.71, 2.46], [6.32, 7.73, 2.88]], "In": [[4.22, 1.7, 7.9], [6.48, 9.94, 8.0], [3.21, 7.19, 4.24], [10.29, 6.02, 9.75], [1.27, 10.02, 4.57], [7.36, 2.03, 6.1], [9.63, 9.49, 9.86], [5.1, 10.21, 4.86], [3.16, 2.36, 4.01], [4.58, 4.34, 6.07], [0.63, 2.86, 9.4], [9.27, 6.91, 4.33], [6.62, 2.41, 2.95]], "O": [[10.42, 5.71, 5.58], [4.82, 6.48, 2.92], [2.74, 0.47, 0.85], [2.85, 5.56, 5.63], [3.24, 2.62, 6.14], [8.87, 0.93, 5.04], [9.98, 8.77, 5.11], [7.87, 9.08, 2.73], [10.44, 0.97, 9.73], [6.27, 7.95, 8.42], [3.68, 7.47, 8.13], [4.09, 5.32, 0.64], [6.4, 7.74, 1.06], [10.18, 9.47, 7.91], [5.82, 3.0, 7.26], [4.43, 10.44, 6.92], [0.45, 0.58, 3.12], [2.11, 8.63, 3.12], [1.95, 8.64, 6.03], [6.2, 4.1, 1.82], [9.98, 6.7, 2.46], [0.85, 6.84, 8.23], [5.17, 0.35, 9.31], [5.23, 9.15, 3.03], [3.25, 3.43, 2.22], [2.19, 3.7, 10.44], [10.22, 4.12, 10.66], [8.98, 7.52, 10.37], [6.25, 5.56, 9.38], [7.66, 2.72, 10.42], [6.95, 9.44, 5.88], [2.13, 1.82, 8.26], [8.32, 3.83, 6.22], [7.22, 6.94, 4.21], [8.69, 2.75, 2.81], [4.44, 8.22, 5.61], [6.04, 1.38, 4.64], [3.25, 0.3, 4.0], [0.37, 3.53, 7.36], [2.45, 9.55, 8.63], [0.8, 0.71, 6.26], [1.32, 6.55, 0.21], [5.88, 0.93, 1.65], [3.43, 8.58, 0.47], [9.03, 5.39, 8.19], [1.08, 2.96, 4.71], [0.06, 9.18, 0.87], [4.87, 3.82, 4.07], [3.84, 4.98, 8.28], [4.68, 2.88, 10.03], [7.7, 10.25, 10.2], [1.96, 5.83, 3.02], [5.89, 5.87, 6.72], [7.94, 0.78, 7.69]], "Zn": [[6.09, 1.49, 10.55], [1.23, 4.9, 4.54], [0.93, 0.06, 1.4], [6.32, 7.55, 5.84], [1.05, 7.47, 1.96], [1.1, 0.08, 8.18], [9.12, 8.15, 1.59], [1.96, 4.96, 1.28], [8.98, 3.35, 1.11], [8.32, 9.84, 4.44], [4.52, 7.16, 0.94], [3.64, 10.15, 10.07], [3.35, 2.22, 0.74], [9.56, 0.05, 6.6], [8.52, 1.35, 9.44], [6.75, 9.92, 1.33], [6.37, 4.17, 10.64], [2.36, 6.03, 7.41], [2.21, 7.8, 9.66], [7.22, 4.69, 7.72], [10.12, 1.99, 3.91], [3.52, 9.79, 2.22], [7.13, 7.26, 10.02], [0.23, 8.01, 6.79]]}}, "density": {"method": "The volume that VASP's r²SCAN+rVV10 gave after the learned potential's quench.", "known_error": "It was 4% from the measured density (root mean square) in 45 oxide glasses and dense films.", "g_per_cm3": 5.59}, "thermal_conductivity": {"method": "Calculated by the harmonic theory of Allen and Feldman, in r²SCAN+rVV10 without spin, by our plane-wave PAW DFT code. That relaxed the cell's atoms again at its volume, to 0.003 eV/Å, and found its force constants by perturbation theory, at 500 eV and Γ. They were interpolated to 4×4×4 wavevectors, with the long-ranged forces of the Born charges. A mode's diffusivity sums its couplings to the others by the heat flux, and we gave that sum's delta function a Gaussian's standard deviation of 1.1 meV, which is four spacings of the lower half of the modes. The modes have Bose–Einstein statistics, and the structure is frozen at every temperature. Anharmonicity, the long free paths of sound waves, any electrons' heat and a film's interfaces are left out.", "known_error": "It usually reads low, and it failed its check on films. For about 55 bulk oxide glasses at room temperature, it gave a median 0.8 of the measured value, and 0.65 to 1.1 for eight in ten. About a quarter of those were measured as diffusivities, which we multiplied by our own heat capacities. For 19 oxide and nitride films the median was 0.8 too, but that range was 0.5 to 1.6, and it predicted the changes between one laboratory's films no better than assuming none. In–Zn and In–Ga–Zn oxides read 0.45 to 0.75, and no oxide of Hf or Zr could be checked. Other temperatures are nearly unchecked, and the cold values can be much lower still, as Si₃N₄'s was at 100 K.", "at_300_k_w_per_m_k": 0.758, "along_x_y_and_z_at_300_k_w_per_m_k": [0.725, 0.735, 0.813], "by_temperature_w_per_m_k": {"100 K": 0.437, "150 K": 0.568, "200 K": 0.656, "250 K": 0.716, "300 K": 0.758, "400 K": 0.808, "500 K": 0.835, "600 K": 0.851}}, "dielectric_response": {"method": "Perturbation theory in r²SCAN+rVV10 by our DFT code, on a shifted 2×2×2 mesh, with the ions' part from the harmonic modes at Γ. One soft mode can dominate that part in a cell.", "known_error": "These weren't themselves checked against measurements. In 356 oxide cells both constants were a median 2% above those of a method in VASP, whose static constant erred by about 25% against measured oxides. That one was 1.6 to 1.8 times too high for five of nine films with much La or Zr, and only 0.4 to 0.6 of the four highest measured constants, those of Nb₂O₅, SrTa₂O₆, LaLuO₃ and a bismuth borate.", "electronic_dielectric_constant": 3.98, "static_dielectric_constant": 13.6, "mean_born_charges_e": {"Al": 2.81, "In": 3.14, "O": -2.05, "Zn": 2.09}}, "notes_on_the_results": {"remarks": ["1 of the 6 melts showed Bragg peaks at first, and ended amorphous only when cooled again, faster."]}, "run_times": ["r²SCAN+rVV10 relaxation, perturbation theory with a field and Allen–Feldman sums in our DFT code (98 atoms): 608 s on 16 vCPUs (AMD EPYC)."]}